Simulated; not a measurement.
{"formula": "Ni2MnGa", "space_group": "Fm-3m", "property": "relaxed structure and ground state", "method": {"name": "revPBE+D3", "program": "dft", "in_general": "The crystal is relaxed with density functional theory in a plane-wave PAW code, using revPBE+D3, with spin. That is revPBE, a GGA functional, with the D3(BJ) correction for dispersion forces. DFT starts from a learned potential's guess (PET-MAD or PET-OMat) where that lies near the starting structure, and from the starting structure too where the guess goes far. A few collinear magnetic orders are tried wherever a moment survives, and the relaxation keeps the starting symmetry unless such an order lowers it. All this is at 0 K, for perfectly ordered crystals, without zero-point energy, spin–orbit coupling or a Hubbard U."}, "values": {"volume_Å3_per_atom": 11.7, "density_g_per_cm3": 8.59, "formation_energy_eV_per_atom": -0.319, "band_gap_eV": 0.0, "magnetic_order": "ferromagnetic", "net_spin_moment_μB_per_formula_unit": 4.04, "largest_atomic_spin_moment_μB": 3.25}, "structure": {"cell": {"a": 5.72}, "sites": [["Ni", "8c", 0.25, 0.25, 0.25], ["Mn", "4a", 0, 0, 0], ["Ga", "4b", 0.5, 0.5, 0.5]], "relaxed_in": "revPBE+D3", "starting_structure": "a calculated one from the Materials Project", "before_relaxation": {"space_group": "Fm-3m", "cell": {"a": 5.768}, "sites": [["Ni", "8c", 0.25, 0.25, 0.25], ["Mn", "4a", 0, 0, 0], ["Ga", "4b", 0.5, 0.5, 0.5]]}}, "notes_on_the_results": {"notes": ["Relaxed Ni₂MnGa: space group Fm-3m, 4 atoms in the primitive cell, 11.70 Å³ per atom, 8.59 g/cm³", "Neighbours: Ni has 4 Mn at 2.48 Å, 4 Ga at 2.48 Å and 6 Ni at 2.86 Å. Mn has 8 Ni at 2.48 Å and 6 Ga at 2.86 Å. Ga has 8 Ni at 2.48 Å and 6 Mn at 2.86 Å.", "Formation energy: −0.319 eV per atom, from ferromagnetic fcc Ni (space group Fm-3m), antiferromagnetic γ-Mn (space group I4/mmm, not its usual form) and α-Ga (space group Cmce).", "Magnetism: ferromagnetic, with a net moment of 4.04 μB per formula unit (μ₀M = 1.006 T). The moments within atomic spheres, whose radii are about 0.4 of each atom's shortest bond and so grow with it, are Ni 0.37, Mn 3.25, Ga −0.03 μB.", "This is the lowest state found from six collinear starts. On the structure relaxed from parallel spins, rougher runs with fewer k-points give the states these energies in meV per Mn, by the share of Mn–Mn pairs that are opposed: parallel, 0; 1/4 at 4.04 Å and half at 5.72 Å, +52; 2/3 at 4.04 Å and 1/3 at 5.72 Å, +68; half at 4.04 Å and all at 5.72 Å, +69. With each relaxed and with the full k-points, the best other state of short period lies 73 meV per Mn higher. An order that turns over less often, as with two layers up and two down, or unevenly, as with one spin in four, lies closer to parallel spins, at +52 meV per Mn in the rougher runs, but isn't counted as the best other state. At least one more order whose period is longer than the shortest in its direction lies closer too, and isn't counted either. The list leaves out further states, from +83 up.", "Band gap (revPBE+D3): none, so it is a metal. The density of states at the Fermi level, averaged over about 0.1 eV, is 0.64 per eV per atom. Its spin polarisation is 30%, in favour of the minority spin."]}, "run_times": {"this_calculation": ["revPBE+D3 single point, 10 runs (spin-polarised): from 4 s (4 atoms, 6×6×6 k-mesh) to 31 s (16 atoms, 256 k-points, light settings) on 4 vCPUs, summing to 1.8 min.", "revPBE+D3 relaxation, 2 runs (4 atoms, spin-polarised): 10 s (9×9×9 k-mesh, 5 steps) and 46 s (17×17×17 k-mesh, 4 steps) on 4 vCPUs (AMD EPYC).", "revPBE+D3 relaxation (8 atoms, 864 k-points, spin-polarised, 4 steps): 28 s on 16 vCPUs (Intel Xeon).", "revPBE+D3 single point with band energies (4 atoms, 17×17×17 k-mesh, bands at 145 k-points, spin-polarised): 32 s on 4 vCPUs (Intel Xeon).", "s-dftd3, D3 dispersion energies at several volumes (4 atoms): 1 s on 4 vCPUs (AMD EPYC).", "Together these used 21 vCPU-minutes."]}}